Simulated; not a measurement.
{"film": "amorphous In–Zn oxide (In:Zn = 2:1)", "defect": "one added H", "method": "Plane-wave PAW DFT in VASP 6.6.1, with the potentials In_d, Ga_d_GW, Zn, O and H, at 450 eV, in a periodic amorphous cell of about 72 metal atoms, made self-consistent at the one k-point (¼, ¼, ¼). Each run begins with a rough one in PBEsol, which in a charged cell gives a BRMIX warning, as it starts from neutral atoms. Every run is a single point at a structure that r²SCAN relaxed in our DFT code, in a cell that a learned potential had quenched. A defect's structure is a minimum from a search about one site. It needn't be the lowest there, nor its charge the stable one. The cell has one defect for about 100 O, and a uniform background cancels any charge. Its O are matched to the perfect film's by the least movement, which also names any vacant site, and a distance from the defect is from the nearest of that site and its H. r²SCAN and LAK are meta-GGAs, and HSE06 is a screened hybrid. A quadrupole coupling, as NMR sees it, is C_Q = eQV_zz/h, where V_zz is the largest principal value in size of the electric field gradient at the nucleus, with the atoms at rest and no spin. η is that tensor's asymmetry, from 0 to 1, and near 1 the sign of C_Q means little. Q is 2.85783 for ²H, −25.58 for ¹⁷O, 772 for ¹¹⁵In, 107 for ⁷¹Ga and 122 for ⁶⁷Zn, in mb (Pyykkö, Mol. Phys. 116, 1328, 2018), the last good to 8%. The cores are frozen, so their polarisation is left out. The atoms described are any H, any hydroxyl's O, the nearest metal to any H on metal and, where electrons are trapped, the nearby metal or pair of metals whose spheres gain most s electrons in r²SCAN. Beside an H, those must also match the metals that hold the electrons in our DFT code. If that leaves no O or no metal, the most changed one is added, which is that within 4 Å whose 1s level the defect moves most, up or down. In, Ga and Zn count as bonded to O within 2.65, 2.35 and 2.5 Å, and to H within 2.45, 2.2 and 2.25, and H to O within 1.3.", "film's_making": "The film is modelled by 8 cubic, periodic and stoichiometric cells of 168 atoms, with no surface and no hydrogen of their own. A learned potential cooled each from a melt, at 30 K/ps from 1,900 to 700 K, at no pressure. Most compositions were cooled more slowly, but those like this one then tend to crystallise. r²SCAN relaxed the cells to zero pressure, though a cube keeps a shear stress of about 1 GPa, and aged them: it put a vacancy (neutral, and +2) or a proton at each O, or a hydride beside each metal atom, relaxed, undid that and relaxed again, and kept any form that was over 0.04 eV lower with no O–O or metal–metal bond. A wider search can still find lower ones. A sputtered or ALD film isn't made so, and its structure may differ.", "known_errors": "Against PySCF's r²SCAN with all electrons in 11 small molecules, the gradients at In, Ga and Zn were on average 10 to 12% too small with the usual potentials, and 2 to 4% with semicore ones, which free the next s and p shells. With either they were about 4% too small at O, and 3% too large at H. In four cells of amorphous InGaZnO₄, semicore potentials raised In's by 10%, Ga's by 9% and Zn's by 4%. No value here is corrected for that. In five defects' cells with the usual potentials, a cutoff of 600 eV or four k-points moved an element's in r²SCAN by under 1% on average. No larger cell was tried, and no second code has repeated a film.", "lab_check": "Against seven measured couplings of Zn, Ga and O in crystalline oxides and hydroxides, r²SCAN's median miss was 20%, which misses our bar of 15%, LAK's 20% and HSE06's 18%. r²SCAN's were 20 to 26% too small at three Ga, 43% at the one Zn, and up to 17% too large at three O. With semicore potentials, which we tried afterwards, its median miss was 18%. We found none at In or H, or in a film.", "series": "Quadrupole couplings: added H atoms in amorphous In–Zn oxide (In:Zn = 2:1)", "cell": {"name": "cell 2, site 128", "atoms_with_no_defect": "In48 Zn24 O96", "side_Å": 13.0, "film's_density_g/cm³": 6.48}, "charge": "+1", "hydrogen_is": "a hydroxyl", "atoms_within_4_Å_of_the_defect_or_described_below,_by_their_numbers_in_this_cell,_xyz_in_Å": "H 168: 0.00 0.00 0.00; O 127: -0.64 0.11 0.74; O 81: 0.78 -0.63 -1.49; Zn 57: -1.35 -1.78 0.61; In 4: 2.52 -0.31 -0.37; In 20: -1.95 1.71 -0.12; Zn 53: 0.37 0.42 2.58; O 108: 1.98 1.83 -0.42; O 163: 1.98 -0.74 1.75; In 41: 0.19 0.84 -2.78; O 147: -0.68 2.38 -1.70; O 128: -2.83 0.30 -1.42; O 152: -1.37 -2.67 -1.20; In 38: 0.67 -2.79 -1.79; O 88: -0.26 -3.02 1.67; O 121: 2.37 -2.57 -0.50; O 102: -0.99 3.21 1.19; O 124: -3.10 -1.55 1.35; O 113: 1.36 2.19 2.70; In 42: 0.50 3.72 -0.55; In 21: 1.88 -2.93 1.62; O 133: -1.63 0.79 3.40; In 22: -2.41 -1.39 -2.68", "nuclei": [{"nucleus": "²H of atom 168", "is": "a hydroxyl's H", "neighbours_(and_how_many_O_each_metal_has)": "nearest O at 0.982 and 1.80 Å; its O has Zn at 2.02 Å (4 O), Zn at 2.13 Å (5 O), In at 2.24 Å (6 O)", "C_Q_MHz": {"r²SCAN": 0.241, "LAK": 0.24, "HSE06": 0.243}, "η": {"r²SCAN": 0.04, "LAK": 0.05, "HSE06": 0.04}}, {"nucleus": "¹⁷O of atom 127", "is": "a hydroxyl's O", "neighbours_(and_how_many_O_each_metal_has)": "Zn at 2.02 Å (4 O), Zn at 2.13 Å (5 O), In at 2.24 Å (6 O); H at 0.982 Å", "from_the_defect_Å": 0.98, "in_the_perfect_film": "Zn at 1.96 Å (4 O), Zn at 2.01 Å (5 O), In at 2.09 Å (5 O), In at 2.52 Å (6 O)", "moved_from_there_Å": 0.36, "in_the_perfect_film_in_r²SCAN": {"C_Q_MHz": 2.71, "η": 0.43}, "C_Q_MHz": {"r²SCAN": -4.42, "LAK": -4.78, "HSE06": -4.45}, "η": {"r²SCAN": 0.35, "LAK": 0.3, "HSE06": 0.37}}, {"nucleus": "¹¹⁵In of atom 20", "is": "the most changed metal within 4 Å", "neighbours": "O at 2.07, 2.11, 2.13, 2.21, 2.24 and 2.35 Å; nearest metal Zn at 3.06 Å", "from_the_defect_Å": 2.6, "in_the_perfect_film": "O at 2.09, 2.09, 2.13, 2.14 and 2.24 Å; nearest metal Zn at 3.20 Å", "moved_from_there_Å": 0.47, "in_the_perfect_film_in_r²SCAN": {"C_Q_MHz": -86, "η": 0.98}, "C_Q_MHz": {"r²SCAN": 211, "LAK": 211, "HSE06": 220}, "η": {"r²SCAN": 0.63, "LAK": 0.61, "HSE06": 0.62}}], "other_atoms_within_4_Å": {"columns": "the atom (and its neighbours), its distance from the defect in Å, C_Q in MHz in the perfect film in r²SCAN, the same here in r²SCAN, LAK and HSE06, and η here in r²SCAN", "rows": ["O 81 (In3) 1.80 5.31 3.58 3.22 3.87 0.37", "Zn 57 (4 O) 2.32 9.0 -11.7 -12.0 -12.0 0.13", "In 4 (6 O) 2.57 -277 -292 -289 -307 0.77", "Zn 53 (5 O) 2.64 -7.2 4.3 4.5 -4.6 0.97", "O 108 (In4) 2.73 1.81 1.86 1.73 1.94 0.85", "O 163 (In2Zn2) 2.74 2.10 1.46 1.40 1.49 0.85", "In 41 (4 O) 2.91 -205 -190 -187 -201 0.35", "O 147 (In3Zn) 3.00 -2.57 -2.73 -2.61 -2.87 0.66", "O 128 (In3) 3.18 5.01 4.71 4.37 5.01 0.32", "O 152 (In3Zn) 3.23 -1.48 -1.37 -1.29 -1.49 0.56", "In 38 (5 O) 3.39 -115 -87 -86 -93 0.54", "O 88 (In3Zn) 3.46 1.09 1.69 1.55 1.83 0.09", "O 121 (In3Zn) 3.53 -2.59 2.44 2.33 2.52 0.51", "O 102 (In5) 3.56 2.91 3.13 2.95 3.28 0.55", "O 124 (InZn3) 3.72 1.89 1.94 1.82 2.05 0.24", "O 113 (In2Zn2) 3.73 -2.84 -3.05 -2.97 -3.11 0.79", "In 42 (6 O) 3.79 143 126 125 132 0.90", "In 21 (6 O) 3.84 97 127 124 133 0.75", "O 133 (InZn3) 3.85 -2.84 -2.77 -2.60 -2.93 0.17", "In 22 (6 O) 3.86 -185 -189 -188 -198 0.88"]}, "run_times": ["r²SCAN ground state, with core levels and field gradients, in VASP, 2 runs (168 to 169 atoms): 731 to 1,026 s each on 16 vCPUs (AMD EPYC).", "LAK ground state, with core levels and field gradients, in VASP (169 atoms): 475 s on 16 vCPUs (AMD EPYC).", "HSE06 ground state, with core levels and field gradients, in VASP (169 atoms): 1,970 s on 16 vCPUs (AMD EPYC)."]}